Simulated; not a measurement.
{"formula": "Sc6NbAl3", "space_group": "P2_1/m", "property": "plasma frequency and Fermi velocity", "method": {"name": "r²SCAN", "program": "The DFT code and BoltzTraP2 26.3.1", "known_error": "In our tests on 28 metals, its plasma frequencies missed the measured ones by 13% in the median and were mostly too high, most of all in the magnets Fe and FeSn, at 1.7 and 2.6 times the measured."}, "notes": ["BoltzTraP2 interpolated the bands from 1045 irreducible k-points. The sums over the Fermi surface are at 300 K, without spin–orbit coupling. The plasma frequency is Drude's, unscreened. All electrons are taken to have one mean free path λ, which isn't calculated. Correlations that make electrons heavier are left out.", "These are the figures of the magnetic order that is given, and can change much with that order."], "caution": "The crystal's structure or ground state is in some doubt; see the notes after the results.", "structure": {"cell": {"a": 8.449, "b": 4.847, "c": 10.817, "beta": 110.9}, "sites": [["Sc", "2e", 0.0391, 0.25, 0.4199], ["Sc", "2e", 0.2447, 0.25, 0.0178], ["Sc", "2e", 0.3593, 0.25, 0.3404], ["Sc", "2e", 0.4043, 0.25, 0.63], ["Sc", "2e", 0.6563, 0.25, 0.2121], ["Sc", "2e", 0.8402, 0.25, 0.8293], ["Nb", "2e", 0.5309, 0.25, 0.9294], ["Al", "2e", 0.1264, 0.25, 0.7274], ["Al", "2e", 0.7305, 0.25, 0.5287], ["Al", "2e", 0.9508, 0.25, 0.1235]], "relaxed_in": "r²SCAN", "starting_structure": "a calculated one from the Alexandria database"}, "values": {"plasma_frequency_eV": 1.41, "rms_fermi_velocity_1e5_m_per_s": 1.4, "resistivity_times_mean_free_path_1e-16_ohm_m2": 37.4, "lowest_plasma_frequency_eV": 1.24, "highest_plasma_frequency_eV": 1.62, "resistivity_times_mean_free_path_along_best_axis_1e-16_ohm_m2": 28.7, "resistivity_times_mean_free_path_along_worst_axis_1e-16_ohm_m2": 47.5, "spin_polarisation_of_current_percent": 6}, "ground_state": {"method": "r²SCAN", "program": "dft", "energy_above_hull_meV_per_atom": 87, "magnetic_order": "ferrimagnetic", "kind_of_order_is_decided_in_this_method": false}, "notes_on_the_results": {"notes": ["The plasma frequency is 1.62 eV along b, 1.35 at 5° from the normal to the ab plane and 1.24 at 5° from a, with a root mean square of 1.41.", "The resistivity times λ is 28.7 × 10⁻¹⁶ Ω m² along b, 41.3 at 19° from the normal to the ab plane and 47.5 at 19° from a, with a harmonic mean of 37.4.", "The mean plasma frequency is 1.03 eV for the majority spin and 0.97 eV for the minority spin, which add in squares. In these sums the two spins have 0.46 and 0.35 states per eV and atom, with root-mean-square velocities of 1.35 and 1.46 × 10⁵ m/s. With one relaxation time, the current's spin polarisation is 6%, in favour of the majority spin.", "The remaining notes are on the crystal's structure and ground state.", "The magnetic order is undecided, since the lowest states are too close to rank with confidence. DFT often gives a metal weak moments that the real one lacks, so this one's may not be real."]}, "run_times": {"this_property": ["r²SCAN single point with band energies, 8 runs (20 atoms, 240 k-points, spin-polarised): from 2.5 min (bands at 320 k-points) to 4.2 min (bands at 522 k-points) on 16 vCPUs (AMD EPYC), summing to 25 min.", "BoltzTraP2, band interpolation and Boltzmann transport, 4 runs (20 atoms): from 5 s (24 bands, 59 irreducible k-points) to 11 s (25 bands, 1,045 irreducible k-points) on 4 vCPUs (AMD EPYC), summing to 27 s.", "Together these used 6.7 vCPU-hours."]}}